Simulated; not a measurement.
{"formula": "Sc3Fe", "space_group": "Cmcm", "property": "magnetocrystalline anisotropy and orbital moments", "method": {"name": "r²SCAN with spin–orbit coupling, in the projected form, by second variation, summed by tetrahedra", "program": "dft", "known_error": "On 20 ferromagnetic metals in our tests, given their measured structures and orders, it had the measured easy direction for 16 and the anisotropy constant within a factor of two for 10, but another order can reverse its sign. r²SCAN has no unique form for spins that can tilt. On 60 random magnets with small cells, in the DFT code but with smearing, older PAW data and coarser k-meshes, the spin–orbit part in its multicollinear form, which we trust less, differed from the projected form's by a median of 21%, and had the other sign for 6. In the projected form, second variation came within 10% of self-consistent runs for 56 of the 58 of those that had both."}, "notes": ["The anisotropy is for 0 K, and includes the dipolar energy. We haven't tested the orbital moments against measurements.", "An element's sites are numbered as they come in the structure.", "The remaining notes are on the crystal's structure and ground state.", "r²SCAN puts the magnetic metals Cr, Fe and Co too low in energy beside many of their compounds, so one that has been made can seem unstable, most of all where that element is among its competing phases.", "r²SCAN can give a metal moments that are too large, or that the real one lacks, and can choose the wrong order."], "caution": "The crystal's structure or ground state is in some doubt; see the notes after the results.", "structure": {"cell": {"a": 3.487, "b": 11.304, "c": 8.444}, "sites": [["Sc", "4c", 0, 0.0673, 0.25], ["Sc", "8f", 0, 0.3581, 0.0613], ["Fe", "4c", 0, 0.7416, 0.25]], "relaxed_in": "r²SCAN", "starting_structure": "a calculated one from the Alexandria database"}, "values": {"anisotropy_constant_MJ_per_m3": 0.22, "anisotropy_energy_meV_per_magnetic_atom": 0.12, "easy_axis": "c", "hard_axis": "b", "direction_is_clear_of_the_k_point_error": true, "orbital_moments_μB": {"spins along c": {"Sc1": -0.008, "Sc2": -0.005, "Fe": 0.042}, "spins along a": {"Sc1": -0.004, "Sc2": -0.001, "Fe": 0.038}}}, "ground_state": {"method": "r²SCAN", "program": "dft", "energy_above_hull_meV_per_atom": 80, "magnetic_order": "antiferromagnetic"}, "notes_on_the_results": {"notes": ["In the calculated order, spins are parallel out to 3.49 Å, and opposed in all of the Fe–Fe pairs at 4.57 Å and in none at 5.91 Å. The real crystal's pattern can be another.", "Spin–orbit coupling is added to the collinear state by second variation. In r²SCAN the spin moments within atomic spheres are Sc1 ±0.42, Sc2 ±0.12, Fe ±2.05 μB. The magnetic atoms are taken to be those of Fe.", "The easiest direction is c. Spins along a cost 0.115 meV per magnetic atom more, and along b, the hardest, 0.121. The barrier between the first two is K = 0.222 MJ/m³, to within about 0.016 from the k-points and how they are summed.", "In meV per magnetic atom, the energy along a less that along c is made of +0.122 from spin–orbit coupling in second variation with smearing, −0.001 from removing the smearing and −0.005 from the dipolar fields between the atoms (without a sample's shape). Half the change in each element's spin–orbit energy is Sc +0.011, Fe +0.109. That splits what two elements cause together equally between them, and would add up to the first part if second order were exact.", "Orbital moments are means over a site's atoms, projected on orthogonalised (Löwdin) atomic orbitals, in second variation, and positive where parallel to the atom's spin.", "The dipolar part is summed over the spin density of the run without spin–orbit coupling. It leaves out each atom's field on itself, taking an atom to be all the points that lie nearest to it. With touching spheres as the atoms, it would be −0.008 meV per magnetic atom, in place of −0.005.", "In its projected form, r²SCAN sees the spin density only along the direction that is being tested, so a tilt of the spins away from that direction has no exchange field.", "The finest k-mesh has 2,592 points. The directions' energies are summed on it by tetrahedra, which have no smearing but converge more slowly with the k-mesh. The density, the spin and orbital moments and the elements' shares have a Gaussian smearing of 0.1 eV. The PAW data and the cutoff, of 561 eV, are the defaults of the DFT code.", "The remaining notes are on the crystal's structure and ground state.", "Against the structure on which the magnetic orders were first compared, the lowest one's relaxation strains the crystal by up to 3.0%."]}, "run_times": {"this_property": ["r²SCAN single point (8 atoms, 324 k-points, spin-polarised): 84 s on 4 vCPUs (Intel Xeon).", "NumPy and SciPy, dipolar sum over the spin density: 5 s on 4 vCPUs (Intel Xeon).", "r²SCAN single point with force-theorem magnetic anisotropy, continued from the converged state (8 atoms, 324 k-points, 2,592-point k-mesh for the non-self-consistent bands, spin-polarised): 7.2 min on 4 vCPUs (Intel Xeon).", "Together these used 35 vCPU-minutes."]}}